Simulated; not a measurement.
{"material": "amorphous Si₃N₄", "defect": "Sb in place of Si", "method": "These results are calculated by density functional theory, in the hybrid HSE06 unless a key names another functional. The film is modelled by 6 periodic cells, with no surface, which were chosen from 32 for a low energy, a wide gap and few dangling bonds. First learned NEP potentials quenched them from the melt at about 20 K/ps and a chosen density, with springs against gas molecules, and the learned PET-MAD-S 1.6 annealed those. r²SCAN then aged each by keeping whichever of over 100 local disturbances lowered it, and r²SCAN+rVV10 relaxed it to zero stress. Plain r²SCAN then relaxed its atoms once more. Each site is a random Si atom of a cell. The film only relaxes about the defect, and isn't melted or annealed with it, so an impurity that was there during growth may be bonded otherwise. Our plane-wave PAW DFT code relaxed each charge at fixed volume and spin, first in r²SCAN (500 eV) from distorted starts and from the neighbouring charges' structures, and then in HSE06 (450 eV) from the best of those, at Γ. Spin–orbit coupling and zero-point motion are left out. Charged cells have Kumagai and Oba's correction, and vertical levels that of Gake et al., both in our own code, with the film's dielectric constants from perturbation theory in r²SCAN, at Γ in one to three of its cells.", "known_error": "In our tests, mostly on vacancies, H and main-group guests in oxides and nitrides, a site's thermodynamic level in HSE06 moved by 0.05 eV in VASP at the same structures (root mean square), by 0.2 in a cell four times as large, and by 0.2 with 60% more starts, which moved a mean of six sites by 0.1. Most hardly moved, and a few by 1 eV or more. Those starts moved HSE06's vertical levels by 0.4 eV, and formation energies in both HSE06 and r²SCAN by 0.2, apart from two sites in Si₃N₄. Where we compared them, HSE06's gaps of such cells lay from about 1.5 eV under measured ones (SiO₂ and AlN) to about 1 over (Nb₂O₅), so whether a level near an edge is in a real film's gap isn't settled.", "check_against_measurements": "We found no measured level of an identified defect in an amorphous nitride. In HSE06, eleven vertical levels in amorphous oxides were 0.9 eV from measured absorption, photoemission and detrapping energies (root mean square), which misses our bar of 0.6, though an absorption also has the attraction that these leave out. The error in a change was 1.2 eV, against 2.1 for predicting none. HSE06's thermodynamic levels in two silicate glasses failed against redox potentials in melts: under 80% of pairs were in order, and changes were worse than predicting none. A melt compensates each charge and these cells don't, and the errors follow the defect's charge, by about 1 eV for each unit.", "definitions": "A level is the Fermi level at which two relaxed charges are equal in energy, whatever barrier lies between them. A vertical level keeps the atoms of its first charge, and has no attraction between electron and hole. Each method's edges are its own highest filled and lowest empty levels of the same cell with nothing added. They can be tail states, and they and the film's own traps can lie on the miscoordinated atoms that a fast quench leaves. U is the level at which a charge gains an electron less that at which it loses one. It is given only at sites where every carrier is on or beside the defect, and the spin on the Sb changes in both steps with no bond between anions made or broken, so its mean needn't be the difference of the mean levels. A carrier counts as spread if under about half of it lies in a sphere of 15 atoms' volume. So small a cell can't hold a shallow, hydrogen-like state. A state with no unpaired electron is spin-restricted. Each method has its own state of each charge, which is the lowest that it found, except that one with a spread carrier has to be 0.7 eV lower to count, and one with a carrier trapped elsewhere 0.5 eV. Charges that weren't tried can be lower, as the film itself can trap further carriers. A bond is any contact within 0.45 Å of the covalent radii's sum that no third atom bridges at over 80°. Formation energies have the Fermi level at the method's own valence edge, and exchange atoms with rhombohedral Sb and Si. They leave out what the glass itself gained, where undoing the defect shows a gain. If the Sb held all the change, its formal valence would be the charge plus 4. An atom's spin or share is that in its Voronoi cell.", "charges_tried": ["+1", "0", "−1"], "site": "6 of 6", "place_angstrom": [6.12, 8.46, 4.52], "bonds_of_the_Si_that_was_there_in_r2scan": "N at 1.69, N at 1.72, N at 1.76, N at 1.78 Å", "the_host_cells_atoms_by_number_of_bonds_in_r2scan": {"N": {"2": 1, "3": 60, "4": 3}, "Si": {"4": 46, "5": 2}}, "structure_before_relaxing_made_from_the_r2scan_host": {"lattice_angstrom": [[10.866, -0.088, 0.295], [-0.088, 10.494, 0.04], [0.295, 0.04, 10.724]], "positions_angstrom": {"N1": [0.56, 8.47, 8.02], "N2": [6.77, 1.31, 4.65], "N3": [5.46, 4.02, 6.15], "N4": [11.08, 0.32, 6.67], "N5": [6.6, 5.44, 7.87], "N6": [0.58, 2.93, 6.94], "N7": [1.44, 10.17, 0.39], "N8": [7.88, 6.0, 10.3], "N9": [8.5, 2.17, 2.71], "N10": [9.16, 0.1, 4.57], "N11": [7.4, 5.54, 5.11], "N12": [8.8, 4.0, 6.97], "N13": [10.14, 1.67, 0.5], "N14": [2.56, 9.46, 6.2], "N15": [0.53, 8.18, 5.36], "N16": [10.78, 8.97, 2.85], "N17": [2.85, 3.93, 5.92], "N18": [7.27, 5.29, 2.46], "N19": [3.77, 9.6, 8.88], "N20": [6.74, 8.08, 8.52], "N21": [9.9, 2.83, 4.82], "N22": [2.49, 5.02, 10.79], "N23": [3.82, 8.86, 0.98], "N24": [2.73, 0.16, 2.77], "N25": [8.17, 10.1, 2.03], "N26": [4.64, 6.51, 2.17], "N27": [5.17, 9.72, 3.69], "N28": [9.37, 2.07, 8.68], "N29": [5.74, 4.02, 1.01], "N30": [5.74, 1.39, 2.04], "N31": [5.2, 10.49, 7.02], "N32": [3.22, 2.82, 1.86], "N33": [2.08, 2.42, 10.16], "N34": [2.97, 1.57, 7.5], "N35": [4.16, 4.04, 8.75], "N36": [0.48, 3.46, 2.01], "N37": [10.99, 0.88, 2.86], "N38": [0.36, 0.39, 8.91], "N39": [8.87, 3.8, 0.54], "N40": [10.94, 6.4, 10.22], "N41": [3.0, 8.14, 3.52], "N42": [2.31, 6.0, 8.01], "N43": [2.71, 6.46, 5.18], "N44": [4.73, 4.79, 3.91], "N45": [5.19, 7.09, 4.96], "N46": [8.89, 6.88, 6.83], "N47": [2.33, 7.55, 10.11], "N48": [9.02, 7.32, 1.6], "N49": [9.65, 6.61, 4.09], "N50": [7.03, 9.1, 5.88], "N51": [7.68, 1.71, 10.8], "N52": [6.64, 2.66, 8.36], "N53": [9.05, 9.47, 7.54], "N54": [0.88, 6.53, 1.98], "N55": [0.31, 5.39, 5.89], "N56": [9.08, 8.6, 9.98], "N57": [6.46, 8.27, 0.68], "N58": [6.57, 10.36, 9.38], "N59": [4.82, 1.87, 10.21], "N60": [4.96, 6.52, 9.99], "N61": [7.26, 7.85, 3.43], "N62": [4.25, 1.96, 4.33], "N63": [1.7, 2.18, 4.42], "N64": [8.2, 1.24, 6.52], "Si65": [0.89, 9.34, 6.56], "Si66": [2.95, 9.13, 10.43], "Si67": [10.32, 6.74, 5.67], "Si68": [1.88, 3.47, 0.88], "Si69": [6.73, 0.32, 6.06], "Si70": [2.07, 5.41, 6.33], "Si71": [3.76, 9.37, 2.68], "Si72": [5.75, 5.49, 5.22], "Si73": [10.85, 1.45, 8.01], "Si74": [4.27, 3.53, 5.05], "Si75": [6.41, 1.53, 9.67], "Si76": [9.79, 2.87, 1.7], "Si77": [5.62, 3.99, 7.84], "Si78": [1.17, 6.35, 0.41], "Si79": [3.48, 2.45, 9.13], "Si80": [1.11, 10.22, 2.11], "Si81": [9.62, 10.22, 3.07], "Si82": [3.46, 5.54, 9.41], "Si83": [9.39, 6.96, 10.65], "Si84": [1.24, 7.14, 8.8], "Si85": [5.44, 9.52, 8.44], "Si86": [6.53, 6.42, 9.26], "Si87": [8.01, 6.3, 3.68], "Si88": [8.48, 1.75, 4.43], "Si89": [5.54, 5.07, 2.37], "Si90": [2.92, 1.78, 3.28], "Si91": [7.44, 4.7, 0.83], "Si92": [7.69, 8.43, 1.91], "Si93": [4.84, 7.47, 0.77], "Si94": [11.19, 2.34, 3.77], "Si95": [7.95, 5.44, 6.74], "Si96": [9.18, 2.37, 10.31], "Si97": [10.43, 7.3, 2.68], "Si98": [4.79, 2.54, 1.08], "Si99": [10.35, 3.78, 6.24], "Si100": [3.87, 6.66, 3.83], "Si101": [8.17, 2.56, 7.61], "Si102": [7.41, 8.99, 9.97], "Si103": [7.93, 8.29, 7.11], "Si104": [7.45, 1.14, 1.7], "Si105": [10.16, 9.35, 8.9], "Si106": [2.25, 8.09, 5.03], "Si107": [3.48, 10.44, 7.3], "Si108": [5.49, 0.96, 3.66], "Si109": [2.04, 2.47, 6.17], "Si110": [0.99, 1.05, 10.33], "Si111": [9.46, 0.06, 6.2], "Sb112": [6.12, 8.46, 4.52]}}, "gap_in_hse06_ev": 3.91, "gap_in_r2scan_ev": 3.02, "levels": [{"charges": "+1/0", "above_valence_edge_in_hse06_ev": 2.07, "below_conduction_edge_in_hse06_ev": 1.84, "above_valence_edge_in_r2scan_ev": 1.34}, {"charges": "0/−1", "above_valence_edge_in_hse06_ev": 1.92, "below_conduction_edge_in_hse06_ev": 2.0, "above_valence_edge_in_r2scan_ev": 1.27}, {"charges": "+1/−1", "above_valence_edge_in_hse06_ev": 1.99, "below_conduction_edge_in_hse06_ev": 1.92, "above_valence_edge_in_r2scan_ev": 1.31}], "vertical_levels": [{"from_charge": "+1", "to_charge": "0", "above_valence_edge_in_hse06_ev": 3.43, "below_conduction_edge_in_hse06_ev": 0.48}, {"from_charge": "0", "to_charge": "+1", "above_valence_edge_in_hse06_ev": 0.7, "below_conduction_edge_in_hse06_ev": 3.21}, {"from_charge": "0", "to_charge": "−1", "above_valence_edge_in_hse06_ev": 3.25, "below_conduction_edge_in_hse06_ev": 0.66}, {"from_charge": "−1", "to_charge": "0", "above_valence_edge_in_hse06_ev": 0.69, "below_conduction_edge_in_hse06_ev": 3.22}], "u_by_charge_in_hse06_ev": {"0": -0.15}, "states_in_hse06": [{"charge": "+1", "unpaired_electrons": 0, "lowest_of_the_charges_tried_at_fermi_levels": "below 1.99 eV", "formation_energy_in_r2scan_ev": 4.91, "correction_included_in_hse06_ev": 0.4, "bonds_of_the_added_Sb": "N at 1.89, N at 1.91, N at 1.94, N at 1.95 Å", "unpaired_electrons_tried_in_either_method": [0], "starts": {"HSE06": 1, "r²SCAN": 7}, "largest_force_ev_per_angstrom": 0.039, "relaxed_positions_of_atoms_that_moved_over_0.15_angstrom": {"N27": [5.1, 9.86, 3.56], "N45": [5.06, 6.96, 5.11], "N50": [7.15, 9.21, 6.02]}}, {"charge": "0", "unpaired_electrons": 1, "carriers": "on or beside the defect", "formation_energy_in_r2scan_ev": 6.25, "bonds_of_the_added_Sb": "N at 1.97, N at 1.97, N at 2.05, N at 2.09 Å", "atoms_with_most_spin": [{"atom": "Sb112", "spin": 0.33}, {"atom": "N27", "spin": 0.25, "from_the_added_atom_angstrom": 2.1, "bonds": "Si at 1.70, Si at 1.70, Sb at 2.09 Å"}, {"atom": "N50", "spin": 0.14, "from_the_added_atom_angstrom": 2.1, "bonds": "Si at 1.69, Si at 1.75, Sb at 2.05 Å"}, {"atom": "N45", "spin": 0.11, "from_the_added_atom_angstrom": 2.0, "bonds": "Si at 1.68, Si at 1.78, Sb at 1.97 Å"}], "unpaired_electrons_tried_in_either_method": [1], "starts": {"HSE06": 1, "r²SCAN": 13}, "largest_force_ev_per_angstrom": 0.014, "relaxed_positions_of_atoms_that_moved_over_0.15_angstrom": {"N27": [5.18, 9.89, 3.24], "N30": [5.8, 1.6, 2.03], "N41": [3.15, 8.19, 3.61], "N43": [2.58, 6.43, 5.08], "N44": [4.78, 4.64, 3.87], "N45": [5.1, 6.81, 5.09], "N50": [7.27, 9.23, 6.06], "Si72": [5.81, 5.3, 5.19], "Si103": [8.03, 8.31, 7.26], "Sb112": [5.89, 8.57, 4.69]}}, {"charge": "−1", "unpaired_electrons": 0, "carriers": "on or beside the defect", "lowest_of_the_charges_tried_at_fermi_levels": "above 1.99 eV", "formation_energy_in_r2scan_ev": 7.52, "correction_included_in_hse06_ev": -0.02, "bonds_of_the_added_Sb": "N at 2.02, N at 2.04, N at 2.12, N at 2.33 Å", "other_minima": [{"uncorrected_energy_over_this_in_hse06_ev": 0.82, "unpaired_electrons": 2, "carriers": "some trapped elsewhere in the film"}], "unpaired_electrons_tried_in_either_method": [0, 2], "starts": {"HSE06": 2, "r²SCAN": 20}, "largest_force_ev_per_angstrom": 0.011, "relaxed_positions_of_atoms_that_moved_over_0.15_angstrom": {"N3": [5.5, 3.82, 6.16], "N23": [3.73, 8.75, 0.93], "N26": [4.49, 6.35, 2.17], "N27": [5.19, 9.81, 3.22], "N30": [5.79, 1.57, 2.03], "N41": [3.11, 8.23, 3.61], "N43": [2.57, 6.44, 5.07], "N44": [5.02, 4.27, 3.79], "N45": [5.1, 6.59, 4.81], "N50": [7.53, 9.37, 6.09], "N53": [9.09, 9.57, 7.83], "N62": [4.17, 1.75, 4.37], "Si71": [3.7, 9.4, 2.54], "Si72": [5.85, 5.14, 5.06], "Si74": [4.31, 3.34, 5.03], "Si103": [8.06, 8.35, 7.33], "Si105": [10.23, 9.37, 9.07], "Si111": [9.26, -0.09, 6.23], "Sb112": [5.78, 8.52, 4.79]}}]}